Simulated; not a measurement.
{"formula": "Ba2Cu3O4F2", "space_group": "I4/mmm", "property": "band gap and magnetic moments under pressure", "method": {"name": "r²SCAN, from cells of slightly less and more volume with the shape and atoms relaxed, at 0 K", "program": "dft", "known_error": "In our tests of r²SCAN on nine mostly stiff crystals without moments, the gap's dE/d ln V was on average 1.0 eV from the measured one and its dE/dP 7 meV per GPa, though a soft crystal's error per GPa can be many times that, and those tests say nothing of a magnet's slopes."}, "notes": ["The remaining notes are on the crystal's structure and ground state.", "r²SCAN can choose the wrong magnetic order, or give one to a crystal that really has none."], "caution": "Some of these results are doubtful; see the notes after them.", "structure": {"cell": {"a": 5.458, "c": 10.837}, "sites": [["Ba", "4e", 0, 0, 0.3186], ["Cu", "2a", 0, 0, 0], ["Cu", "4c", 0, 0.5, 0], ["O", "8h", 0.2477, 0.2477, 0], ["F", "4d", 0, 0.5, 0.25]], "relaxed_in": "r²SCAN", "starting_structure": "a calculated one from the Open Quantum Materials Database"}, "values": {"gap_slope_with_pressure_meV_per_GPa": 52.0, "gap_slope_with_log_volume_eV": -2.12, "least_direct_gap_slope_with_log_volume_eV": -0.81, "log_moment_slope_with_log_volume": -0.03, "hydrostatic_bulk_modulus_GPa": 40.7}, "ground_state": {"method": "r²SCAN", "program": "dft", "energy_above_hull_meV_per_atom": 39, "band_gap_eV": 0.21, "magnetic_order": "ferrimagnetic", "kind_of_order_is_decided_in_this_method": false}, "notes_on_the_results": {"notes": ["With 1% less and more volume (steps of 0.01 in ln V), and the shape and atoms relaxed, in the same magnetic order, the pressure changes by +0.43 and −0.39 GPa, which is a bulk modulus of 40.7 GPa. Each 1% of volume changes a by 0.01% and c by 0.97%.", "The r²SCAN gap changes by +22 meV when squeezed and by −21 meV when stretched, so dE/d ln V is −2.12 eV and dE/dP is 52.0 meV per GPa.", "The least direct gap changes by +8 meV when squeezed and by −8 meV when stretched, so its dE/d ln V is −0.81 eV and its dE/dP is 20.0 meV per GPa.", "The integral of the spin density's size, which is 0.22 μB per atom, changes by +0.03% when squeezed and by −0.03% when stretched, so d ln m/d ln V is −0.03. The net moment doesn't change.", "A slope of under 1 eV in the volume is within the method's error, so even its sign is unsure.", "The remaining notes are on the crystal's structure and ground state.", "The magnetic order is undecided, since the lowest states are too close to rank with confidence.", "Without a U, the gap in r²SCAN of a compound with moments on an open d shell can be several times too narrow."]}, "run_times": {"this_property": ["r²SCAN relaxation in a fixed cell, 6 runs (11 atoms, 245 k-points, spin-polarised): from 13 s (1 step) to 29 s (3 steps) on 16 vCPUs (Intel Xeon), summing to 2.0 min.", "r²SCAN single point with band energies, 3 runs (11 atoms, 245 k-points, bands at 144 k-points, spin-polarised): 13 to 23 s each on 16 vCPUs, summing to 54 s.", "Together these used 46 vCPU-minutes."]}}